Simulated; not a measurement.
{"formula": "ZrAg2Au", "space_group": "I-4m2", "property": "plasma frequency and Fermi velocity", "method": {"name": "r²SCAN", "program": "The DFT code and BoltzTraP2 26.3.1", "known_error": "In our tests on 28 metals, its plasma frequencies missed the measured ones by 13% in the median and were mostly too high, most of all in the magnets Fe and FeSn, at 1.7 and 2.6 times the measured."}, "notes": ["BoltzTraP2 interpolated the bands from 288 irreducible k-points. The sums over the Fermi surface are at 300 K, without spin–orbit coupling. The plasma frequency is Drude's, unscreened. All electrons are taken to have one mean free path λ, which isn't calculated. Correlations that make electrons heavier are left out."], "values": {"plasma_frequency_eV": 4.44, "rms_fermi_velocity_1e5_m_per_s": 4.81, "resistivity_times_mean_free_path_1e-16_ohm_m2": 12.9, "lowest_plasma_frequency_eV": 3.68, "highest_plasma_frequency_eV": 4.77, "resistivity_times_mean_free_path_along_best_axis_1e-16_ohm_m2": 11.3, "resistivity_times_mean_free_path_along_worst_axis_1e-16_ohm_m2": 17.7}, "structure": {"cell": {"a": 4.434, "c": 7.458}, "sites": [["Zr", "2a", 0, 0, 0], ["Ag", "2b", 0, 0, 0.5], ["Ag", "2c", 0, 0.5, 0.25], ["Au", "2d", 0, 0.5, 0.75]], "relaxed_in": "r²SCAN", "starting_structure": "a calculated one from the Alexandria database"}, "ground_state": {"method": "r²SCAN", "program": "dft", "energy_above_hull_meV_per_atom": 82, "magnetic_order": "none"}, "notes_on_the_results": {"notes": ["The plasma frequency is 4.77 eV in the ab plane and 3.68 along c, with a root mean square of 4.44. On their own k-mesh, these sums have 0.60 states per eV and atom at the Fermi level.", "The resistivity times λ is 11.3 × 10⁻¹⁶ Ω m² in the ab plane and 17.7 along c, with a harmonic mean of 12.9."]}, "run_times": {"this_property": ["r²SCAN single point with band energies, 3 runs (4 atoms, 600 k-points): from 9 s (bands at 105 k-points) to 19 s (bands at 320 k-points) on 4 vCPUs, summing to 39 s.", "BoltzTraP2, band interpolation and Boltzmann transport, 2 runs (4 atoms, 4 bands): 8 s (105 irreducible k-points) and 9 s (288 irreducible k-points) on 4 vCPUs (AMD EPYC).", "Together these used 3.7 vCPU-minutes."]}}